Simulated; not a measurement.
{"formula": "MnNbRhSe4", "space_group": "Cm", "property": "Bader charges", "method": {"name": "r²SCAN, with Bader's analysis of the density", "program": "our DFT code", "known_error": "In our tests on over 100 crystals, our DFT code's and VASP's mean charges of an element differed by 0.01 e in the median, and by about 0.3 e at most, in perchlorates, where our DFT code's match a calculation with all the electrons."}, "notes": ["Sites are numbered by element in the order of the structure's list, and are given only where an element's atoms differ by 0.05 e or more.", "A Bader charge is not an oxidation state: in a salt it's usually smaller, and in an alloy it also counts how the atoms share the space.", "Our own script averages the atoms' charges, and gives any maximum of the density on a bond between two like atoms of a non-metal or metalloid to those atoms.", "Electrons between the atoms, as in an electride, count as an atom's unless the density has a maximum there.", "The remaining notes are on the crystal's structure and ground state.", "Without a U, r²SCAN can turn an insulating sulfide or selenide with moments into a metal, as r²SCAN did GaV₄S₈ in our tests, though most such metals had no gap in HSE06 either.", "r²SCAN can give a metal moments that are too large, or that the real one lacks, and can choose the wrong order."], "caution": "The crystal's structure or ground state is in some doubt; see the notes after the results.", "structure": {"cell": {"a": 14.456, "b": 3.524, "c": 6.658, "beta": 121.27}, "sites": [["Mn", "2a", 0, 0, 0], ["Rh", "2a", 0.2249, 0, 0.3421], ["Nb", "2a", 0.7442, 0, 0.7038], ["Se", "2a", 0.0957, 0, 0.4897], ["Se", "2a", 0.3682, 0, 0.0306], ["Se", "2a", 0.64, 0, 1.0103], ["Se", "2a", 0.8618, 0, 0.5304]], "relaxed_in": "r²SCAN", "starting_structure": "a calculated one from the Open Quantum Materials Database"}, "values": {"mean_charges_e": {"Mn": 1.13, "Rh": 0.03, "Nb": 1.6, "Se": -0.69}, "charges_of_unlike_sites_e": {"Se1": -0.69, "Se2": -0.92, "Se3": -0.68, "Se4": -0.46}, "mean_basin_volumes_Å3": {"Mn": 12.1, "Rh": 16.4, "Nb": 13.4, "Se": 25.8}}, "ground_state": {"method": "r²SCAN", "program": "our DFT code", "energy_above_hull_meV_per_atom": 84, "magnetic_order": "antiferromagnetic"}, "notes_on_the_results": {"notes": ["The remaining notes are on the crystal's structure and ground state.", "The crystal's relaxation moved far from the starting structure."]}, "run_times": {"this_property": ["Our DFT code, r²SCAN single point with Bader charges (14 atoms, 392 k-points, spin-polarised): 2.6 min on 16 vCPUs (AMD EPYC)."]}}